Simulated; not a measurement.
{"formula": "Cs2TlBi", "space_group": "P2_1/m", "property": "orbital make-up of the electronic states", "method": {"name": "r²SCAN+rVV10, with Löwdin's projections of the states", "program": "our DFT code", "known_error": "In our tests on 61 crystals, our DFT code and VASP agreed within 0.05 eV on a centre and 1 point on a share nine times in ten, but another choice of orbitals often changes a share by 10 to 60% of itself, and typically moves a centre by 0.1 eV, or by 0.3 for an early metal's d and 0.7 for a metal's p."}, "notes": ["Our DFT code projects the states on free atoms' orbitals, made orthogonal by Löwdin's method, and our own script averages over energy, so counts and shares are approximate.", "A shell's centre is the mean energy of the middle 80% of its filled states, over all its element's atoms, and its marks are the means around their 10% and 90% points. Its count includes its share of the bonds, so a formally empty shell has one too.", "Energies are from the valence-band top, and states are counted down to −17 eV. A shell may have gaps between its marks, so its centre is a mean and needn't be a level. Weight in a distant band can pull a mark far out, and the centre too.", "The shares of the highest filled and the lowest empty state are means over any states that are degenerate with them. Those within 0.3 eV can differ, since a flatter band nearby can outweigh that state.", "The rest of the states lies in shells that aren't named, such as most elements' outer s, or in no orbital, as between the atoms. Most metals' empty p shells aren't projected on, so their neighbours' counts and shares take in part of that weight.", "The empty d shell of Cs isn't projected on, so the other atoms' shares take in part of that weight.", "These states are calculated without spin–orbit coupling, which would split Bi 6p, Cs 5p and Tl 6p, and could mix or swap the make-up of the band edges.", "The remaining notes are on the crystal's structure and ground state.", "The ground state's two gaps alone don't show whether spin–orbit coupling has inverted the bands.", "Without spin–orbit coupling, the gap in r²SCAN+rVV10 of a compound of Pb, Bi or Po can be far wider than the real one, as it is in PbTe and Bi₂Te₃.", "With spin–orbit coupling a gap in r²SCAN+rVV10 is usually too narrow, unless the bands are inverted, so it needn't be nearer the real one than the gap without."], "values": {"filled_shells": {"Cs 5p": {"electrons_per_atom": 5.9, "centre_eV": -9.82, "lower_mark_eV": -10.2, "upper_mark_eV": -9.5}, "Tl 6s": {"electrons_per_atom": 1.7, "centre_eV": -5.88, "lower_mark_eV": -7.7, "upper_mark_eV": -4.0}, "Tl 6p": {"electrons_per_atom": 1.8, "centre_eV": null, "lower_mark_eV": null, "upper_mark_eV": -0.3}, "Bi 6s": {"electrons_per_atom": 1.7, "centre_eV": -9.81, "lower_mark_eV": -11.0, "upper_mark_eV": -7.8}, "Bi 6p": {"electrons_per_atom": 4.0, "centre_eV": -0.93, "lower_mark_eV": -3.5, "upper_mark_eV": -0.3}}, "shares_within_0.3_eV_of_the_valence_band_top_percent": {"Bi 6p": 55, "Tl 6p": 27, "Tl 6s": 4, "the rest": 13}, "shares_within_0.3_eV_of_the_conduction_band_bottom_percent": {"Tl 6p": 70, "Bi 6p": 7, "Tl 6s": 1, "Bi 6s": 1, "the rest": 22}, "shares_of_the_highest_filled_state_percent": {"Bi 6p": 64, "Tl 6p": 20, "Tl 6s": 5, "the rest": 11}, "shares_of_the_lowest_empty_state_percent": {"Tl 6p": 56, "Bi 6p": 4, "Bi 6s": 1, "the rest": 39}}, "structure": {"cell": {"a": 7.804, "b": 4.845, "c": 11.15, "beta": 109.35}, "sites": [["Cs", "2e", 0.2188, 0.25, 0.4272], ["Cs", "2e", 0.7275, 0.25, 0.9244], ["Tl", "2e", 0.6496, 0.25, 0.2817], ["Bi", "2e", 0.1539, 0.25, 0.7819]], "relaxed_in": "r²SCAN+rVV10", "starting_structure": "a calculated one from the Alexandria database"}, "ground_state": {"method": "r²SCAN+rVV10", "program": "our DFT code", "energy_above_hull_meV_per_atom": 33, "magnetic_order": "none"}, "notes_on_the_results": {"notes": ["Part of Tl 6p lies far down, among the s bands, which pull its lower mark down to −9.1 eV, and can pull its centre too, which comes out at −1.67 eV, so neither is given as a value.", "The highest energy at which Cs 5p holds most of the states is −9.28 eV, with no empty range between that and the next filled states.", "The remaining notes are on the crystal's structure and ground state.", "The crystal lies 33 meV per atom above another structure of this formula, one built by analogy with a form of K₂SnBi, in space group Pbcm."]}, "run_times": {"this_property": ["Our DFT code, r²SCAN+rVV10 single point with density of states (8 atoms, 72 k-points, 576-point k-mesh for the density of states): 48 s on 16 vCPUs (Intel Xeon)."]}}